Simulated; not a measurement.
{"formula": "Y6C3S", "space_group": "P2_1/m", "property": "Bader charges", "method": {"name": "r²SCAN, with Bader's analysis of the density", "program": "our DFT code", "known_error": "In our tests on over 100 crystals, our DFT code's and VASP's mean charges of an element differed by 0.01 e in the median, and by about 0.3 e at most, in perchlorates, where our DFT code's match a calculation with all the electrons."}, "notes": ["Sites are numbered by element in the order of the structure's list, and are given only where an element's atoms differ by 0.05 e or more.", "A range is over the atoms of one site, which the magnetic order or its distortion makes unlike.", "A Bader charge is not an oxidation state: in a salt it's usually smaller, and in an alloy it also counts how the atoms share the space.", "Our own script averages the atoms' charges, and gives any maximum of the density on a bond between two like atoms of a non-metal or metalloid to those atoms.", "Electrons between the atoms, as in an electride, count as an atom's unless the density has a maximum there.", "The remaining notes are on the crystal's structure and ground state.", "r²SCAN can give a metal moments that are too large, or that the real one lacks, and can choose the wrong order."], "caution": "The crystal's structure or ground state is in some doubt; see the notes after the results.", "values": {"mean_charges_e": {"Y": 1.45, "C": -2.35, "S": -1.64}, "charges_of_unlike_sites_e": {"Y1": {"from": 0.8, "to": 1.2}, "Y2": 1.47, "Y3": 1.47, "Y4": 1.72, "Y5": 1.4, "Y6": 1.63, "C1": -2.27, "C2": -2.38, "C3": -2.39}, "mean_basin_volumes_Å3": {"Y": 19.9, "C": 21.5, "S": 28.2}}, "structure": {"cell": {"a": 10.169, "b": 3.623, "c": 12.558, "beta": 113.43}, "sites": [["Y", "2e", 0.0143, 0.25, 0.2536], ["Y", "2e", 0.3463, 0.25, 0.934], ["Y", "2e", 0.4842, 0.25, 0.2282], ["Y", "2e", 0.6716, 0.25, 0.6066], ["Y", "2e", 0.8175, 0.25, 0.9019], ["Y", "2e", 0.8568, 0.25, 0.4223], ["C", "2e", 0.0007, 0.25, 0.6222], ["C", "2e", 0.2524, 0.25, 0.2492], ["C", "2e", 0.5831, 0.25, 0.9193], ["S", "2e", 0.3799, 0.25, 0.5817]], "relaxed_in": "r²SCAN", "starting_structure": "a calculated one from the Alexandria database"}, "ground_state": {"method": "r²SCAN", "program": "our DFT code", "energy_above_hull_meV_per_atom": 86, "magnetic_order": "ferromagnetic", "kind_of_order_is_decided_in_this_method": false}, "notes_on_the_results": {"notes": ["The remaining notes are on the crystal's structure and ground state.", "The magnetic order is undecided, since the lowest states are too close to rank with confidence."]}, "run_times": {"this_property": ["Our DFT code, r²SCAN single point with Bader charges, with its SCF unconverged (40 atoms, 120 k-points, spin-polarised): 25 min on 16 vCPUs (Intel Xeon).", "Our DFT code, r²SCAN single point with Bader charges (40 atoms, 120 k-points, spin-polarised): 29 min on 32 vCPUs (Intel Xeon).", "Together these used 22 vCPU-hours."]}}